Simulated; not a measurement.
{"formula": "Pd8SnSi2", "space_group": "C2/m", "property": "optical response and colour of a metal", "method": {"name": "r²SCAN", "program": "dft", "known_error": "In our tests on 21 metals, its reflectance near 633 nm missed the measured one by 4 percentage points in the median, but by 19 to 28 in copper, TiN and AuAl₂, and in an earlier test by 38 in VN."}, "notes": ["The spectrum is that of independent particles, without local fields or spin–orbit coupling. The free electrons' damping isn't calculated, but taken as 0.1 eV. The transitions between bands are smeared by 0.1 eV, and their lifetimes, which would smooth peaks and dips, are left out.", "A reflectance is a flat surface's at normal incidence, and the colour is that of its mirror reflection in daylight. They and ε are means over polarisations. The film is free-standing and has that mean ε, and the sunlight is AM1.5G. The sphere is far smaller than the wavelength, and a value for a range is a mean over photon energy.", "The lowest plasmon is taken as the first energy at which ε₁ rises through zero with an ε₂ under 2, or under 5 if that zero is sharp."], "values": {"unscreened_plasma_energy_of_free_electrons_eV": 5.16, "least_unscreened_plasma_energy_over_polarisations_eV": 4.08, "polarisation_of_plasmon_and_onset": "in the direction in which the crystal conducts best", "lowest_plasmon_eV": null, "interband_onset_eV": null, "reflectance_percent": {"450 nm": 51, "550 nm": 55, "633 nm": 57, "650 nm": 57}, "permittivity_at_633_nm": {"ε1": -3.8, "ε2": 18}, "interband_ε2": {"0.5 eV": 74, "0.75 eV": 31, "1 eV": 19, "1.25 eV": 18, "1.5 eV": 18, "2 eV": 17, "3 eV": 10, "5 eV": 5.9}, "plasmonic_quality_−ε1/ε2_at_633_nm": 0.21, "colour_CIELAB": {"L*": 79, "a*": -1, "b*": 4, "C*": 4}, "sunlight_absorbed_by_an_opaque_piece_percent": 38, "daylight_through_a_10_nm_film_percent": 27, "width_of_hyperbolic_range_eV": 0.0, "absorption_of_a_small_sphere_in_water_um2_per_um3": {"400 to 700 nm": 20, "700 to 1350 nm": 6.4}, "mean_interband_ε2_from_800_to_2500_nm": 27}, "structure": {"cell": {"a": 14.762, "b": 3.893, "c": 6.228, "beta": 110.69}, "sites": [["Pd", "4i", 0.096, 0, 0.4777], ["Pd", "4i", 0.1777, 0, 0.9548], ["Pd", "4i", 0.3025, 0, 0.6889], ["Pd", "4i", 0.4636, 0, 0.2511], ["Sn", "2a", 0, 0, 0], ["Si", "4i", 0.3113, 0, 0.3101]], "relaxed_in": "r²SCAN", "starting_structure": "a calculated one from the Alexandria database"}, "ground_state": {"method": "r²SCAN", "program": "dft", "energy_above_hull_meV_per_atom": 39, "magnetic_order": "none"}, "notes_on_the_results": {"notes": ["The free electrons' plasma energy is 5.16 eV (5.8 at 4° from c, 5.4 along b and 4.1 nearly perpendicular to the bc plane). The plasmon is given for light polarised in the direction in which the crystal conducts best. That polarisation's ε₁ first rises through zero at 5.70 eV, but with an ε₂ of 4.7 that is too damped to count as a plasmon. With such a loss a zero counts only if its width is under a fifth of its energy, and this one's width is more than that energy. That polarisation has no plasmon up to 24 eV.", "For light polarised in the direction in which the crystal conducts best, the ε₂ of the transitions between bands is already over 1 at 0.3 eV, the lowest energy that is looked at, so no onset is given.", "The absorption of a small sphere of it in water has no strong, clear peak between 0.5 and 5 eV, but rises to 70 μm² per μm³ by 5 eV. The sphere's plasmon needs ε₁ near −3.5 and a small ε₂.", "From 5.69 eV to 6.29 eV, ε₁ is negative for one polarisation and positive for another, and that is the widest of several such stretches. But to count as hyperbolic it has to be larger in size than ε₂ in both, and no such range is 0.05 eV wide. Within that stretch it comes nearest at 5.92 eV, where ε is −0.40 + 4.8i at 37° from a and 0.39 + 4.6i at 16° from c."]}, "run_times": {"this_property": ["r²SCAN single point with independent-particle optics (11 atoms, 384 k-points, 177 bands, k·p interpolation between the k-points): 74 s on 16 vCPUs (AMD EPYC)."]}}